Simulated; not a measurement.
{"formula": "Ca4MnN4", "space_group": "P-1", "property": "altermagnetism and spin splitting", "method": {"name": "r²SCAN", "program": "dft", "known_error": "Its classing of a given order agreed with a second analysis for all 137 antiferromagnets in our tests, so it is as sure as the calculated order and structure."}, "notes": ["These values belong to the calculated collinear order, which may well not be the real one, and another order would have others.", "In the calculated order, spins are opposed in all of the Mn–Mn pairs at 5.05 Å and in none at 5.07 Å. The real crystal's pattern can be another.", "The remaining notes are on the crystal's structure and ground state.", "r²SCAN can choose the wrong magnetic order, or give one to a crystal that really has none."], "caution": "The crystal's structure or ground state is in some doubt; see the notes after the results.", "values": {"is_altermagnet": false, "largest_spin_moment_within_a_sphere_μB": 2.23}, "structure": {"cell": {"a": 5.951, "b": 5.924, "c": 8.658, "alpha": 71.28, "beta": 78.81, "gamma": 68.78}, "sites": [["Ca", "2i", 0.2118, 0.434, 0.3351], ["Ca", "2i", 0.2311, 0.9564, 0.118], ["Ca", "2i", 0.2716, 0.5142, 0.9299], ["Ca", "2i", 0.2739, 0.7845, 0.5233], ["Mn", "2i", 0.2769, 0.1519, 0.7471], ["N", "2i", 0.0261, 0.2943, 0.8886], ["N", "2i", 0.0795, 0.1738, 0.5931], ["N", "2i", 0.4728, 0.3612, 0.6968], ["N", "2i", 0.4937, 0.8361, 0.8472]], "relaxed_in": "r²SCAN", "starting_structure": "a calculated one from the Materials Project"}, "ground_state": {"method": "r²SCAN", "program": "dft", "energy_above_hull_meV_per_atom": 73, "magnetic_order": "antiferromagnetic"}, "notes_on_the_results": {"notes": ["It isn't an altermagnet, since a translation takes one spin's atoms to the other's, which makes the two spins' bands the same at every k-point. None of the orders that were searched is one.", "The remaining notes are on the crystal's structure and ground state.", "Another structure of this formula, one from the Materials Project in space group Pnma, lies 7 meV per atom below the crystal.", "Without a U, the gap in r²SCAN of a compound with moments on an open d shell can be several times too narrow."]}}